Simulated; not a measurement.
{"formula": "Cu2MgSiTeSe3", "space_group": "Cm", "property": "point defect", "of": {"defect": "Cu vacancy"}, "method": {"name": "HSE06 supercell at one k-point, with the atoms held where r²SCAN left them after a search in PBEsol, and corrected for its size", "program": "VASP 6.6.1, with our DFT code for the band gap and the permittivities, and pydefect 0.10.1 for the correction"}, "notes": ["Charges from +1 to −1 were calculated, in a supercell of 48 atoms whose images lie 10.7 Å apart. There, at one mean-value k-point, away from Γ, VASP relaxed six defect structures with PBEsol, and then, with r²SCAN, the best at each charge that the defect held. A relaxation stops, often at its first step in the second functional, once it is predicted to gain under 4 meV more in the first or 8 meV in the second, and that gain is counted. One that runs out of steps may have up to 50 meV left. The size correction (after Kumagai and Oba) uses a static permittivity of 9.5 to 10.0 by axis.", "A shallow level's depth isn't the hybrid's own, since the model takes its mass and permittivity from the study in r²SCAN.", "The remaining notes are on the crystal's structure and ground state.", "r²SCAN puts Cu's and Ag's filled d levels too high, so such a compound's gap is typically 0.6 to 1.1 eV too narrow, and can close."], "caution": "Some of these results are doubtful; see the notes after them.", "structure": {"cell": {"a": 8.221, "b": 8.182, "c": 6.846, "beta": 125.95}, "sites": [["Cu", "4b", 0, 0.2374, 0], ["Mg", "2a", 0.4959, 0, 0.4671], ["Si", "2a", 0.9797, 0, 0.4823], ["Te", "2a", 0.3571, 0, 0.7535], ["Se", "2a", 0.885, 0, 0.7397], ["Se", "4b", 0.3611, 0.2746, 0.2292]], "relaxed_in": "r²SCAN", "starting_structure": "a calculated one from the Open Quantum Materials Database"}, "values": {"host_band_gap_eV": 1.78, "stable_charges": [0, -1], "transition_levels": [{"charges": "0/-1", "above_valence_band_eV": 0.08, "below_conduction_band_eV": 1.7, "kind": "shallow acceptor"}]}, "ground_state": {"method": "r²SCAN", "program": "our DFT code", "energy_above_hull_meV_per_atom": 49, "magnetic_order": "none"}, "notes_on_the_results": {"notes": ["VASP then ran HSE06 on two of the defect's structures and on the perfect cell, with the atoms held. Those are the states that were stable in r²SCAN or might become so, and the hybrid hasn't tested any other charge. The valence-band top is the perfect cell's highest level, moved by r²SCAN's step from its k-point to the true top, and the gap of 1.8 eV is HSE06's by our DFT code. These values leave out spin–orbit coupling, which narrows the ground state's gap by 0.04 eV.", "As the Fermi level rises through the gap, the defect's charge goes from 0 to −1. (0/−1) is shallow: no deeper state of its hole was found, and a hydrogen-like model with a calculated band mass of 0.56 free-electron masses binds it by roughly 0.08 eV. No positive state was found to be stable in the gap.", "Counting from the valence-band top, the study from r²SCAN's energies, in the same gap, has (0/−1) shallow, about 0.08 eV from the valence-band top by a hydrogen-like model.", "At a charge of −1, its 3 nearest Se (at first 2.42 Å away) move about 0.1 Å inwards, and its nearest Te (at first 2.55 Å away) moves about 0.2 Å inwards.", "In HSE06 some of the charge is in a band at a charge of 0, so that state is left out.", "These further numbers aren't settled. A state at a charge of 0 isn't counted, since some of the charge is in a band. If it is counted, then by HSE06's own states, at 0 and −1, (0/−1) lies 0.07 eV above the valence-band top. The energy of so spread a hole depends on the cell. At its one k-point, the perfect crystal's highest filled level lies 0.19 eV below the valence-band top, and the hole gains up to 0.12 eV by exchange with itself."], "on_the_method": {"known_error": "This sort of defect wasn't checked systematically, but donors' levels deeper than 0.1 eV were 0.3 eV from measured ones on average, and anion vacancies' 0.5 eV."}}, "run_times": {"this_property": ["Our DFT code, r²SCAN single point (8 atoms, 60 k-points): 10 s on 4 vCPUs (AMD EPYC).", "Our DFT code, HSE06 single point with band energies (8 atoms, 75 k-points, bands at 4 k-points): 1.7 min on 16 vCPUs (AMD EPYC).", "Our DFT code, r²SCAN single point with band energies (8 atoms, 5×5×5 k-mesh, bands at 4 k-points): 16 s on 4 vCPUs (AMD EPYC).", "Our DFT code, r²SCAN DFPT Γ-point phonons, permittivity and Born charges with their ground state (8 atoms, 128 k-points, 432-point k-mesh for the density and further k-points of its own for the field's response): 2.3 min on 16 vCPUs (AMD EPYC).", "pydefect, finite-size charge corrections, 6 runs: 2 to 5 s each on 4 vCPUs, summing to 21 s.", "Its runs, timed or not, include those on the perfect crystal, and the semilocal search for the defect's structures."]}}